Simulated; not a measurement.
{"formula": "BaMoO3", "space_group": "Pm-3m", "property": "phonon-limited electrical resistivity", "method": {"name": "An attempt at harmonic phonons and their coupling to each spin's electrons by linear response in PBEsol, without spin–orbit coupling", "program": "dft", "known_error": "It leaves out magnons and disorder of the spins, and in our tests it gave 0.24 to 0.79 times the measured resistivities of seven magnets that are ordered at 300 K, and Fe's current a polarisation of 21%, against 77% measured in a film (arXiv:2412.20531)."}, "notes": ["It's in PBEsol since the DFT code's linear response in r²SCAN doesn't take magnets.", "The remaining notes are on the crystal's structure and ground state.", "Without a U, r²SCAN can turn an insulating oxide or halide with moments into a metal.", "r²SCAN can give a metal moments that are too large, or that the real one lacks, and can choose the wrong order."], "caution": "The crystal's structure or ground state is in some doubt; see the notes after the results.", "values": {"resistivity_300K_microohm_cm": null}, "structure": {"cell": {"a": 4.054}, "sites": [["Ba", "1a", 0, 0, 0], ["Mo", "1b", 0.5, 0.5, 0.5], ["O", "3c", 0, 0.5, 0.5]], "relaxed_in": "r²SCAN", "starting_structure": "a calculated one from the Materials Project"}, "ground_state": {"method": "r²SCAN", "program": "dft", "energy_above_hull_meV_per_atom": 0, "magnetic_order": "antiferromagnetic"}, "notes_on_the_results": {"notes": ["No value is given. PBEsol loses its moments, so the response would be of another state than the ground state's. Either state may be the real one.", "The remaining notes are on the crystal's structure and ground state.", "In its magnetic order, a distortion strains the crystal by up to 1.0%, which is averaged out in the structure that is given."]}, "run_times": {"this_property": ["PBEsol single point, 3 runs (10 atoms): from 8 s (72 k-points, spin-polarised) to 16 s (648 k-points, spin-polarised) on 4 vCPUs, summing to 32 s.", "PBEsol relaxation, 2 runs (10 atoms, 5 steps): 9 s (648 k-points) and 13 s (300 k-points, spin-polarised) on 16 vCPUs.", "Together these used 8.0 vCPU-minutes."]}}